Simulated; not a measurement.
{"formula": "WOF3", "space_group": "P2_12_12_1", "property": "lattice thermal conductivity", "of": {"temperature_K": 300}, "method": {"name": "the phonons' Boltzmann equation with three-phonon, four-phonon and isotope scattering but none by spins, and wave-like tunnelling between branches, on forces from r²SCAN+U", "program": "The DFT code, phono3py 4.13 and FourPhonon 1.3, with our own scripts for the force constants", "known_error": "In our test of r²SCAN near 300 K on 44 crystals that are bonded in three dimensions, it lay typically 13% above single crystals' measured values and 50% above polycrystals', and one in ten was off by a factor of 2. None of those was a metal or a magnet, or held hydrogen."}, "notes": ["The crystal is taken as perfectly ordered, and any mixing of its elements on one kind of site, as in a solid solution, would usually lower the conductivity, and greatly if their masses differ widely.", "The conductivity is a mean over directions, for the perfect lattice as it is at 0 K, whether or not that survives to this temperature.", "The force constants were fitted to the forces in 68 randomly displaced supercells, with Born charges found by perturbation theory with PBEsol+U, on the crystal as relaxed in that, with a U of 6.2 eV on W.", "The forces are those of the antiferromagnetic state that was calculated, at 0 K. Heat that the spins carry is left out, and so is their scattering of phonons. That scattering would lower the lattice's part, above all where the spins are disordered. In our test at 300 K, MnF₂, MnO and MnTe, and NiO and Fe₂O₃ with a U, came out at 0.7 to 1.4 times their measured conductivities, but Cr₂O₃ at 3.4 times.", "The strongest bonds set the cubic forces' share, which says little of a loosely held atom.", "The carriers' medians are weighted by the heat that each mode carries, and that of the free path needn't be the product of the other two. These medians follow whichever modes still carry the heat, so more scattering can raise them.", "Branches are counted from the lowest at each wavevector.", "The phonons' mesh has 315 wavevectors, and a listed mode's share of the heat is that of all its equivalent wavevectors together. The modes nearest Γ also stand for the longer waves that the mesh misses, so their shares, and those of the lowest frequencies, depend on the mesh. The four-phonon rates are sampled at random, so the lifetime and share of a mode that is scattered mostly that way can be far off.", "Tunnelling between branches is in the conductivity, and is left out of the shares of the heat and of the medians.", "An element's sites are numbered in the order in which the structure lists them.", "The heat capacity and the diffusivity too are the vibrations' alone.", "Wavevectors q are in the reciprocal axes of the conventional cell.", "The values leave out spin–orbit coupling.", "The remaining notes are on the crystal's structure and ground state.", "The gap in r²SCAN+U may be too narrow, but a U on Mo or W can also open a gap in a crystal that is really a metal.", "The magnetic orders were compared without spin–orbit coupling, which is strong on W, and can change which is lowest.", "r²SCAN+U can choose the wrong magnetic order, or give one to a crystal that really has none.", "A U can give moments to a compound with one d electron that really has none, as it does the metal SrVO₃, and VO₂, whose ions really pair."], "caution": "Some of these results are doubtful; see the notes after them.", "structure": {"cell": {"a": 5.103, "b": 5.556, "c": 9.226}, "sites": [["W", "4a", 0.1521, 0.1273, 0.1424], ["O", "4a", 0.0152, 0.3785, 0.2418], ["F", "4a", 0.0287, 0.898, 0.7407], ["F", "4a", 0.1714, 0.6447, 0.4978], ["F", "4a", 0.2606, 0.8948, 0.0098]], "relaxed_in": "r²SCAN+U (U = 3 eV on W)", "starting_structure": "a calculated one from the Alexandria database"}, "values": {"conductivity_W_per_m_K": 2.4, "conductivity_by_axis_W_per_m_K": {"a": 1.9, "b": 3.1, "c": 2.2}, "isotopically_pure_conductivity_W_per_m_K": 2.4, "conductivity_in_100_nm_grains_W_per_m_K": 1.9, "conductivity_by_axis_within_one_100_nm_grain_W_per_m_K": {"a": 1.5, "b": 2.4, "c": 1.8}, "frequency_below_which_heat_is_carried_in_100_nm_grains_cm-1": {"50%": 48, "90%": 462}, "percent_of_heat_by_the_lowest_three_branches_in_100_nm_grains": 58, "lattice_thermal_diffusivity_mm2_per_s": 0.97, "isochoric_heat_capacity_MJ_per_m3_K": 2.51, "heat_carriers": {"median_free_path_nm": 19, "median_speed_km_per_s": 1.9, "median_lifetime_ps": 9.8, "percent_of_heat_capacity_that_carries_half_the_heat": 1.2}, "frequency_below_which_heat_is_carried_cm-1": {"50%": 40, "90%": 318}, "percent_of_heat_by_frequency_cm-1": {"0 to 100": 81, "100 to 200": 6, "200 to 300": 3, "300 to 400": 3, "400 to 500": 1, "500 to 600": 0, "600 to 700": 1, "700 to 800": 2, "over 800": 3}, "percent_of_heat_by_branch": {"1": 27, "2": 22, "3": 18, "4": 7, "5": 3, "6": 2, "7 to 60": 20}, "modes_that_carry_the_most_heat": [{"branch": 2, "at": "q = (0, 1/7, 0)", "equivalent_wavevectors": 2, "frequency_cm-1": 22, "speed_km_per_s": 2.1, "lifetime_ps": 59, "percent_of_heat": 2.6}, {"branch": 1, "at": "q = (0, 1/7, 0)", "equivalent_wavevectors": 2, "frequency_cm-1": 15, "speed_km_per_s": 2.4, "lifetime_ps": 46, "percent_of_heat": 2.5}, {"branch": 1, "at": "q = (1/9, 1/7, 1/5)", "equivalent_wavevectors": 8, "frequency_cm-1": 25, "speed_km_per_s": 1.9, "lifetime_ps": 27, "percent_of_heat": 2.5}, {"branch": 3, "at": "q = (0, 1/7, 0)", "equivalent_wavevectors": 2, "frequency_cm-1": 32, "speed_km_per_s": 3.2, "lifetime_ps": 23, "percent_of_heat": 2.3}, {"branch": 3, "at": "q = (1/9, 0, 0)", "equivalent_wavevectors": 2, "frequency_cm-1": 18, "speed_km_per_s": 2.2, "lifetime_ps": 53, "percent_of_heat": 2.1}, {"branch": 1, "at": "q = (1/9, 1/7, 0)", "equivalent_wavevectors": 4, "frequency_cm-1": 19, "speed_km_per_s": 2.0, "lifetime_ps": 33, "percent_of_heat": 2.0}, {"branch": 2, "at": "q = (0, 1/7, 1/5)", "equivalent_wavevectors": 4, "frequency_cm-1": 24, "speed_km_per_s": 2.1, "lifetime_ps": 28, "percent_of_heat": 2.0}, {"branch": 1, "at": "q = (0, 0, 1/5)", "equivalent_wavevectors": 2, "frequency_cm-1": 14, "speed_km_per_s": 2.0, "lifetime_ps": 60, "percent_of_heat": 1.9}], "heat_capacity_weighted_anharmonic_linewidth_percent_of_frequency": 2.4, "cubic_forces_at_classical_thermal_displacements_percent_of_harmonic": 18, "four_phonon_percent_of_heat_carrying_phonons_scattering": 16, "tunnelling_percent_of_conductivity": 10}, "ground_state": {"method": "r²SCAN+U", "program": "dft", "energy_above_hull_meV_per_atom": 0, "magnetic_order": "antiferromagnetic"}, "notes_on_the_results": {"notes": ["Those differ slightly, which adds to the error of any difference between the runs, and can by itself fail a check.", "The conductivity would be 21% higher without four-phonon scattering, and 1% lower in the relaxation-time approximation.", "Our own correction for the longest sound waves, which phono3py's mesh samples poorly, gives 13% of the conductivity.", "The grains' walls are taken to scatter every phonon. The conductivity in grains includes 0.25 W/(m K) of tunnelling, which was calculated again with the walls' scattering added to the modes' widths. The values by axis within one grain include tunnelling.", "Tunnelling isn't calculated again for the mean values without four-phonon scattering and with one isotope of each element, but is held at 0.25 W/(m K).", "By the fitted force constants, the lowest optical mode at Γ is 39 cm⁻¹, with 56% of its kinetic energy on W and 37% on F (24% on F1 and 12% on F3); and the lowest mode of the waves that double the cell, at q = (0, 0, 1/2), is 31 cm⁻¹, moving the atoms mostly along b, with 66% of its kinetic energy on W and 26% on F (16% on F1). Under 40 cm⁻¹ the fit can be off by tens of cm⁻¹, and can hide a weak instability. A mode can be low because its atoms are heavy, so these shares needn't show which atom is held most loosely.", "A separate calculation of its harmonic spectrum, by frozen waves, found no imaginary mode at its own wavevectors."]}, "run_times": {"this_property": ["Drawing of randomly displaced supercells: 3 s on 4 vCPUs (AMD EPYC).", "r²SCAN+U single point, 73 runs (spin-polarised): from 19 s (60 atoms, 12 k-points) to 3.1 min (100 atoms, 2×2×2 k-mesh) on 16 vCPUs, summing to 70 min.", "r²SCAN+U single point (100 atoms, 6 k-points, spin-polarised): 11 min on 16 vCPUs (AMD EPYC).", "PBEsol+U single point, 4 runs (20 atoms, spin-polarised): from 11 s (18 k-points, light settings) to 20 s (36 k-points) on 4 vCPUs (AMD EPYC), summing to 61 s.", "PBEsol+U single point (20 atoms, 150 k-points, spin-polarised): 26 s on 16 vCPUs (AMD EPYC).", "PBEsol+U search for the lowest filling of the orbitals, 2 runs (20 atoms, spin-polarised, light settings): 9 s (8 k-points) and 63 s (12 k-points) on 4 vCPUs (AMD EPYC).", "PBEsol+U relaxation, 2 runs (20 atoms, 36 k-points, spin-polarised): 11 s (2 steps) and 41 s (15 steps) on 16 vCPUs (AMD EPYC).", "PBEsol+U single point with band energies, 2 runs (20 atoms, 150 k-points, spin-polarised): 25 s (bands at 34 k-points) and 41 s (bands at 92 k-points) on 16 vCPUs (AMD EPYC).", "PBEsol+U DFPT permittivity and Born charges with their ground state (20 atoms, 75 k-points, further k-points of its own for the field's response, spin-polarised): 50 s on 16 vCPUs (AMD EPYC).", "phono3py and FourPhonon, phonon Boltzmann transport with three-phonon scattering and randomly sampled four-phonon processes, after a fit of force constants to given forces (20 atoms, 315 three-phonon q-points): 6.5 min on 16 vCPUs (AMD EPYC).", "Together these used 25 vCPU-hours."]}}